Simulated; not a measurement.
{"formula": "Sc2SeI2", "space_group": "R-3m", "property": "band gap", "method": {"name": "HSE06, without phonons or spin–orbit coupling, but for the values that name the coupling", "program": "dft", "known_error": "In our tests HSE06 closed several narrow gaps, of up to 0.3 eV, and an optical one of 0.75 eV. A zero can also be false where the real crystal has a lower symmetry."}, "notes": ["The calculation keeps the crystal's symmetry, so it could miss a gap that needs orbitals or charges to order, or atoms to pair."], "structure": {"cell": {"a": 3.985, "c": 30.159}, "sites": [["Sc", "6c", 0, 0, 0.3789], ["Se", "3a", 0, 0, 0], ["I", "6c", 0, 0, 0.225]], "relaxed_in": "r²SCAN+rVV10", "starting_structure": "a calculated one from the Alexandria database"}, "values": {"band_gap_eV": 0.0, "band_gap_with_spin_orbit_eV": 0.0}, "ground_state": {"method": "r²SCAN+rVV10", "program": "dft", "energy_above_hull_meV_per_atom": 0, "band_gap_eV": 0.0, "band_gap_with_spin_orbit_eV": 0.0, "magnetic_order": "none"}, "notes_on_the_results": {"notes": ["When HSE06 is made self-consistent with spin–orbit coupling, there is still no gap."]}, "run_times": {"this_property": ["HSE06 single point with band energies (5 atoms, 121 k-points, bands at 6 k-points): 13 s on 16 vCPUs (Intel Xeon 6975P-C).", "r²SCAN+SOC single point with band energies (5 atoms, 242 k-points, with a search for the band edges over many further k-points): 19 s on 16 vCPUs (Intel Xeon).", "HSE06+SOC single point with band energies (5 atoms, 121 k-points, bands at 3 k-points): 3.4 min on 16 vCPUs (Intel Xeon).", "r²SCAN single point, 2 runs (5 atoms): 7 s (100 k-points) and 16 s (722 k-points) on 4 vCPUs (Intel Xeon).", "r²SCAN single point with band energies (5 atoms, 432 k-points, bands at 208 k-points): 29 s on 4 vCPUs (Intel Xeon).", "Together these used 66 vCPU-minutes."]}}